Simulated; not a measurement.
{"formula": "BaEu2(PO4)2", "space_group": "R-3m", "property": "effective masses", "method": {"name": "r²SCAN without spin–orbit coupling or phonons, as the bare bands' conductivity masses, averaged over each edge's carriers at 300 K", "program": "The DFT code and BoltzTraP2 26.3.1", "known_error": "We have no test on magnets or on bands as narrow as its holes', whose masses depend strongly on the functional, and whose real carriers often hop as small polarons."}, "notes": ["A carrier's mass is the harmonic mean over directions.", "The distance to the next band is the least at one k-point, among the states within 0.1 eV of the edge.", "A density-of-states mass is that of one band with both spins which would hold as many carriers.", "Spin–orbit coupling on its heavy atoms can change the masses markedly.", "The moments are held in their order, which a real crystal may have lost at 300 K. Another order, even of nearly the same energy, can halve or double a heavy mass.", "Values are capped at 50 mₑ. A heavier mass is only rough, and the interpolation's noise can make it far too light.", "r²SCAN puts europium's filled 4f states too high, so the holes here may be theirs where a real crystal's aren't.", "Coordinates of k are in the reciprocal axes of the conventional cell.", "The remaining notes are on the crystal's structure and ground state.", "r²SCAN can make the volume of a compound of divalent Eu 5% too small.", "r²SCAN puts europium's filled 4f states too high, so the real gap may be much wider than r²SCAN's.", "r²SCAN can choose the wrong magnetic order, or give one to a crystal that really has none."], "caution": "Some of these results are doubtful; see the notes after them.", "structure": {"cell": {"a": 5.44, "c": 20.212}, "sites": [["Ba", "3a", 0, 0, 0], ["Eu", "6c", 0, 0, 0.2067], ["P", "6c", 0, 0, 0.41], ["O", "6c", 0, 0, 0.3339], ["O", "18h", 0.1542, 0.8458, 0.5635]], "relaxed_in": "r²SCAN", "starting_structure": "a calculated one from the Open Quantum Materials Database"}, "values": {"electron_mass_mₑ": 1.6, "electron_masses_by_direction_mₑ": {"in the ab plane": 1.9, "along c": 1.1}, "electron_density_of_states_mass_mₑ": 2.2, "effective_density_of_conduction_states_at_300_K_per_cm3": 8.3e+19, "conduction_bottom_at": "near k = (0.06, 0, 1.49)", "distance_to_the_next_conduction_band_of_its_spin_eV": 0.0, "distance_to_the_conduction_bottom_of_the_other_spin_eV": 0.81, "hole_mass_mₑ": "over 50", "hole_masses_by_direction_mₑ": {"in the ab plane": "over 50", "along c": "over 50"}, "hole_density_of_states_mass_mₑ": 30, "effective_density_of_valence_states_at_300_K_per_cm3": 4.2e+21, "valence_top_at": "Γ", "distance_to_the_next_valence_band_of_its_spin_eV": 0.0, "distance_to_the_valence_top_of_the_other_spin_eV": "over 3"}, "ground_state": {"method": "r²SCAN", "program": "dft", "energy_above_hull_meV_per_atom": 23, "magnetic_order": "ferromagnetic", "kind_of_order_is_decided_in_this_method": false}, "notes_on_the_results": {"notes": ["The valence band comes within 0.02 eV of its top at a point near k = (0.06, 0, 1.49) too.", "Holes, whose edge lies at Γ: 81 mₑ in the ab plane and 800 along c, with a harmonic mean of 120. Their band comes within 0.02 eV of that edge at a point near k = (0.06, 0, 1.49), where the gap counts as direct. Their density-of-states mass, that of one band with both spins which would hold as many carriers as all their valleys do, is 30.3 mₑ. At the edge's own wavevector, the next band of its spin lies 0.02 eV lower. Among the states within 0.1 eV of the edge, that vertical distance falls to zero. The other spin's edge lies about 4.20 eV lower.", "The gap of these bands, 1.53 eV, is well under HSE06's, 3.76, so their edges may be other states than the real ones, or have other shapes.", "The remaining notes are on the crystal's structure and ground state.", "Going by its formulas, the lowest mixture of competing phases holds more trivalent Eu than the crystal does. r²SCAN binds that ion too weakly, and so puts the crystal too low against that mixture.", "The magnetic order is undecided, since the lowest states are too close to rank with confidence.", "The gap depends on the order: in r²SCAN and on the same k-points, another state, with opposed spins and no net moment, has a gap that is 0.12 eV wider."]}, "run_times": {"this_property": ["r²SCAN single point with band energies, 5 runs (13 atoms, 256 k-points, spin-polarised): from 15 s (bands at 40 k-points) to 35 s (bands at 320 k-points) on 16 vCPUs (Intel Xeon), summing to 1.9 min.", "r²SCAN single point with band energies (13 atoms, 256 k-points, bands at 2 k-points, spin-polarised): 22 s on 4 vCPUs (Intel Xeon).", "BoltzTraP2, band interpolation and Boltzmann transport (13 atoms, 17 bands, 303 irreducible k-points): 9 s on 4 vCPUs (Intel Xeon).", "Together these used 32 vCPU-minutes."]}}